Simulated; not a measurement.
{"formula": "Ba2CrO4", "space_group": "P2_1/m", "property": "orbital make-up of the electronic states", "method": {"name": "r²SCAN+U (U = 1 eV on Cr), with Löwdin's projections of the states", "program": "our DFT code", "known_error": "In our tests on eleven compounds of Cr to Ni, VASP's U, which acts on other orbitals than our DFT code's, gave the d states 1 to 9 points more of the valence edge, in one made the lowest empty state another band's, and moved the d states' centre up by up to 0.4 eV and the anion's p down by up to 0.6 in the five where those were compared, while another choice of orbitals often changes a share by 10 to 60% of itself."}, "notes": ["Our DFT code projects the states on free atoms' orbitals, made orthogonal by Löwdin's method, and our own script averages over energy, so counts and shares are approximate.", "A shell's centre is the mean energy of the middle 80% of its filled states, over all its element's atoms, and its marks are the means around their 10% and 90% points. Its count includes its share of the bonds, so a formally empty shell has one too.", "What a shell has below the lowest energy that is counted, as in the 2s bands of N, O and F, is left out, so its count can be short.", "Energies are from the valence-band top, and states are counted down to −12 eV, or −17 for Ba 5p. A shell may have gaps between its marks, so its centre is a mean and needn't be a level. Weight in a distant band can pull a mark far out, and the centre too.", "The U lowers the filled states of the shell that it acts on and raises the empty ones, so these figures depend on its size.", "The shares of the highest filled and the lowest empty state are means over any states that are degenerate with them. Those within 0.3 eV can differ, since a flatter band nearby can outweigh that state.", "The rest of the states lies in shells that aren't named, such as most elements' outer s, or in no orbital, as between the atoms. Most metals' empty p shells aren't projected on, so their neighbours' counts and shares take in part of that weight.", "The empty d shell of Ba is projected on for the shares, and not for the counts.", "The d shell of Ba is wide enough to take in part of the neighbours' states, so its weight in the filled states can be too high.", "These states are calculated without spin–orbit coupling, which would split Ba 5p.", "The remaining notes are on the crystal's structure and ground state.", "In our tests on oxides, the gap in r²SCAN with a U missed measured ones by 0.5 eV on average, and was about as often too wide as too narrow.", "r²SCAN+U can choose the wrong magnetic order, or give one to a crystal that really has none."], "caution": "The crystal's structure or ground state is in some doubt; see the notes after the results.", "structure": {"cell": {"a": 5.534, "b": 5.999, "c": 7.559, "beta": 106.63}, "sites": [["Ba", "2e", 0.1264, 0.25, 0.1155], ["Ba", "2e", 0.7939, 0.25, 0.5021], ["Cr", "2e", 0.3773, 0.25, 0.7445], ["O", "2e", 0.3015, 0.25, 0.4925], ["O", "2e", 0.7078, 0.25, 0.8279], ["O", "4f", 0.2093, 0.0178, 0.7893]], "relaxed_in": "r²SCAN+U (U = 1 eV on Cr)", "starting_structure": "a calculated one from the Alexandria database"}, "values": {"filled_shells": {"Ba 5p": {"electrons_per_atom": 5.9, "centre_eV": -12.46, "lower_mark_eV": -13.1, "upper_mark_eV": -11.5}, "Cr 3d": {"electrons_per_atom": 4.0, "centre_eV": -3.63, "lower_mark_eV": -5.1, "upper_mark_eV": -0.2}, "O 2p": {"electrons_per_atom": 5.1, "centre_eV": -3.47, "lower_mark_eV": -4.7, "upper_mark_eV": -2.0}}, "shares_within_0.3_eV_of_the_valence_band_top_percent": {"Cr 3d": 48, "O 2p": 43, "Ba 5d": 5, "the rest": 4}, "shares_within_0.3_eV_of_the_conduction_band_bottom_percent": {"Cr 3d": 54, "O 2p": 28, "Ba 5d": 10, "the rest": 8}, "shares_of_the_highest_filled_state_percent": {"Cr 3d": 48, "O 2p": 45, "Ba 5d": 4, "the rest": 3}, "shares_of_the_lowest_empty_state_percent": {"Cr 3d": 58, "O 2p": 23, "Ba 5d": 11, "the rest": 8}}, "ground_state": {"method": "r²SCAN+U", "program": "our DFT code", "energy_above_hull_meV_per_atom": 76, "magnetic_order": "antiferromagnetic", "kind_of_order_is_decided_in_this_method": false}, "notes_on_the_results": {"notes": ["The highest energy at which Ba 5p holds most of the states is −11.82 eV, and the next band begins 6.50 eV above that.", "The remaining notes are on the crystal's structure and ground state.", "The crystal lies 76 meV per atom above another structure of this formula, one from the Materials Project in space group Pnma.", "The magnetic order is undecided, since the lowest states are too close to rank with confidence.", "The gap depends on the order: in r²SCAN+U and on the same k-points, another state, with a net moment of 2.0 μB per formula unit, has a gap that is 0.11 eV narrower.", "The electrons with a U may settle in several states, and this is the lowest that a search found in this cell."]}, "run_times": {"this_property": ["Our DFT code, r²SCAN+U single point with density of states, 2 runs (14 atoms, 100 k-points, 880-point k-mesh for the density of states, spin-polarised): 3.1 to 3.3 min each on 16 vCPUs (Intel Xeon).", "Of these, the runs added for the analysis of the shells (methods run: r²SCAN+U) used 50 vCPU-minutes.", "Of these, the runs added for the analysis of the band edges (methods run: r²SCAN+U) used 53 vCPU-minutes.", "A calculation may also rest on runs that weren't added for it."]}}